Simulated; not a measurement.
{"formula": "Zn2PN3", "space_group": "Cmc2_1", "property": "a U for most anions' p and metals' d shells, and the gap", "method": {"name": "ACBN0, starting from the crystal as relaxed in r²SCAN", "program": "Octopus 16.4; Quantum ESPRESSO 7.5", "run_in": "PBEsol+U by ACBN0", "as_run": ["Octopus calculated a U, less its J, for each shell below, from its own orbitals and occupations by ACBN0, self-consistently in PBEsol, without spin or spin–orbit coupling and with no atom moved."], "by_quantity": ["band gap: PBEsol with ACBN0's U's"], "in_general": "ACBN0 gives most anions' p shells and most metals' filled or filling d shells a U, from their Hartree–Fock energy, self-consistently in PBEsol without spin–orbit coupling. Its orbitals aren't orthogonalised, which can change gaps by 1 eV. A magnet starts from its ground state's order, and its orbitals' states aren't searched. On 67 crystals, four magnetic, our tests missed measured gaps by 0.5 eV on average, and by up to 2.4. Octopus calculates the U's and the bands, and Quantum ESPRESSO checks the gap with the same U's. Our own scripts read the gaps from them."}, "notes": ["Octopus calculated a U, less its J, for each shell below, from its own orbitals and occupations by ACBN0, self-consistently in PBEsol, without spin or spin–orbit coupling and with no atom moved.", "The band edges were sought on the k-mesh, and at the ground state's own edges and nearest valleys."], "structure": {"cell": {"a": 9.329, "b": 5.448, "c": 4.931}, "sites": [["Zn", "8b", 0.165, 0.1593, 0], ["P", "4a", 0, 0.3401, 0.4871], ["N", "4a", 0, 0.3811, 0.8335], ["N", "8b", 0.1445, 0.1958, 0.4043]], "relaxed_in": "r²SCAN", "starting_structure": "a calculated one from the Materials Project"}, "values": {"band_gap_by_ACBN0_in_eV": 4.04, "mean_U_of_the_most_electronegative_anion's_p_shell_by_ACBN0_in_eV": 4.1}, "notes_on_the_results": {"notes": ["Hubbard U: Zn 3d 12.99, N1 2p 3.92, N2 2p 4.19 and P 3p 0.76 eV. No other shell gets one. A state counts towards a U by its share on that shell, so the U is smaller, often by half, where the shell's band mixes with another.", "Band gap: those U's give 4.04 eV (Quantum ESPRESSO, which checks it, gives 4.07 eV). It is indirect, and the least direct one is 4.77 eV. In plain PBEsol, on the same structure, the gap is 2.69 eV."]}, "run_times": {"this_calculation": ["Octopus, PBEsol ACBN0 self-consistent DFT+U ground state with a second run without U (12 atoms, 4×4×4 k-mesh, 30×32×32 real-space grid): 14 min on 16 vCPUs (AMD EPYC)."]}}